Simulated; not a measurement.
{"guest": "Pt", "face": "tetragonal WSi₂(112)", "about": "Pt in place of W, from the face inwards. That bears on whether it gathers at the face of a growing film of WSi2, or is buried in it. The face was cut from the crystal with a = 3.23, c = 7.86 Å, with Si outermost. Its outer atoms shift off their symmetric places, in patterns that lie within 0.02 eV a cell of one another.", "method": "Plane-wave PAW DFT in VASP 6.6.1, with its usual datasets at 450 eV. rev-vdW-DF2 made the structures, from the proposals of the learned potential PET-MAD. RPBE, BEEF-vdW and r²SCAN+rVV10 are single points on those, with all lengths scaled to each one's own lattice. The face is an ideal one, in a small cell with no other defect, and energies are electronic unless they say otherwise. The slab is W20Si48, 10.4 Å thick with its lowest 20 atoms held, in a cell of 0.83 nm² by 24 Å. Its k-mesh is 3×2 shifted for structures and 4×4 shifted for energies, which are extrapolated from a Gaussian smearing of 0.2 eV, and have a dipole correction. The slab's runs have no spin, and each state was tested for a magnet from one start in rev-vdW-DF2. Against rev-vdW-DF2's, lengths are +0.5% in RPBE, +0.0% in BEEF-vdW, -0.6% in r²SCAN+rVV10. The guest is counted from solid Pt, and the atom that it replaces from solid W, which needn't be in equilibrium with this compound.", "search": "One W atom was replaced in each of 3 of its planes. At each site, PET-MAD relaxed 32 starts up to 1.5 Å off the site, and DFT the lowest one or two that stayed within 2.4 Å of it and left the other atoms on theirs. Any structure in which whole planes of the film had slid was set aside, even if lower, since these values are for the unfaulted film. The guest may be lower between the atoms, on top of the face, or where a neighbour has filled the site, none of which is sought here, and nor is any barrier.", "known_errors": ["Our check against measurements, mostly quoted ones, had only lone atoms in pure metals, with no halogen and only two on a lattice site. It added the interstitials' zero-point energies. For the deepest H's energy against the enthalpy of solution in the bulk, in 14 cases (H), rev-vdW-DF2 was off by a mean 0.11 eV (24% of their mean size), and by 21% in the changes between them, which met our mark. The first figure is 42% in RPBE, 52% in BEEF-vdW and 23% in r²SCAN+rVV10. For the face's state against the deepest, beside the enthalpy of segregation, in 15 cases (C, S, Si and H), rev-vdW-DF2 was off by a mean 0.29 eV (23% of their mean size), and by 56% in the changes between them, which missed our mark. The first figure is 25% in RPBE, 25% in BEEF-vdW and 30% in r²SCAN+rVV10. Those on a lattice site were off by 0.70 eV (50%) and 0.75 eV (79%), against measurements that we had marked beforehand as weak.", "In random samples, the differences between a case's states and tops moved by a mean 0.01 eV (1% of their mean size) and at most 0.10 eV, in 174 cases, with two more k-points each way in rev-vdW-DF2. Lone atoms' formation energies then moved by a mean 0.01 eV (1% of their mean size) and at most 0.14 eV, in 171 cases. The Bader charges' grid wasn't tested.", "Our DFT code, a second code with its own datasets, differed on the energies between states and tops by a mean 0.02 eV (1% of their mean size) and at most 0.14 eV, in 122 cases, and in r²SCAN+rVV10 by a mean 0.02 eV (1% of their mean size) and at most 0.15 eV, in 122 cases. It didn't repeat the formation energies.", "On lattice sites, a larger slab moved those differences in rev-vdW-DF2 by a mean 0.11 eV (13% of their mean size) and at most 0.53 eV, in 18 cases, and the formation energies by a mean 0.09 eV (5% of their mean size) and at most 0.59 eV, in 20 cases.", "Between the atoms, a larger slab moved those differences in rev-vdW-DF2 by a mean 0.08 eV (4% of their mean size) and at most 0.37 eV, in 9 cases, and the formation energies by a mean 0.05 eV (4% of their mean size) and at most 0.20 eV, in 9 cases.", "With three times the starts, on the same potential, 1 of 119 states and 1 of 15 tops were new or over 0.05 eV lower."], "sites": [{"site_under_the_outermost_atoms_Å": 1.2, "the_guest_lies": "in the site", "formation_energy_eV": {"rev-vdW-DF2": -0.09, "RPBE": -0.03, "BEEF-vdW": 0.04, "r²SCAN+rVV10": 0.07, "range": "0.16 eV, of values near zero", "signs": "differ"}, "energy_over_that_at_5.1_Å_eV": {"rev-vdW-DF2": -1.05, "RPBE": -1.0, "BEEF-vdW": -1.05, "r²SCAN+rVV10": -1.09, "range": "0.09 eV, 9% of their mean size", "signs": "agree"}, "in_rev-vdW-DF2": {"move_off_the_site_Å": 0.2, "height_over_the_clean_face's_outermost_atoms_Å": -1.39, "nearest_neighbours_Å": {"Si": [2.51, 2.53, 2.6, 2.6, 2.61, 2.67, 2.67, 2.73, 2.96]}, "bader_charge_e": -1.28, "largest_move_of_a_film_atom_Å": 0.29, "it_and_its_neighbours_Å": "Pt 0.00 0.00 -1.39; Si 0.00 -0.07 -3.90; Si 0.00 2.28 -2.48; Si -2.33 1.12 -1.65; Si 2.33 1.12 -1.65; Si 0.00 -2.36 -2.50; Si 2.21 -1.18 -0.46; Si -2.21 -1.19 -0.46; Si -0.02 2.15 0.29; Si 0.01 -2.45 0.27"}}, {"site_under_the_outermost_atoms_Å": 3.1, "the_guest_lies": "in the site", "formation_energy_eV": {"rev-vdW-DF2": 0.5, "RPBE": 0.5, "BEEF-vdW": 0.63, "r²SCAN+rVV10": 0.66, "range": "0.16 eV, 28% of their mean size", "signs": "agree"}, "energy_over_that_at_5.1_Å_eV": {"rev-vdW-DF2": -0.45, "RPBE": -0.46, "BEEF-vdW": -0.46, "r²SCAN+rVV10": -0.5, "range": "0.05 eV, 11% of their mean size", "signs": "agree"}, "in_rev-vdW-DF2": {"move_off_the_site_Å": 0.12, "height_over_the_clean_face's_outermost_atoms_Å": -3.26, "nearest_neighbours_Å": {"Si": [2.57, 2.59, 2.59, 2.61, 2.64, 2.64, 2.72, 2.73, 3.01, 3.03], "W": [3.13]}, "bader_charge_e": -1.14, "largest_move_of_a_film_atom_Å": 0.26, "it_and_its_neighbours_Å": "Pt 0.00 0.00 -3.26; Si -0.01 -0.02 -5.83; Si -0.01 -2.30 -4.44; Si 0.00 0.00 -0.66; Si -0.01 2.33 -4.43; Si 2.31 1.15 -3.78; Si -2.32 1.15 -3.77; Si 2.32 -1.18 -2.49; Si -2.34 -1.18 -2.49; Si -0.01 -2.34 -1.37; Si -0.01 2.43 -1.43; W 2.27 -1.13 -5.09"}}, {"site_under_the_outermost_atoms_Å": 5.1, "the_guest_lies": "in the site", "formation_energy_eV": {"rev-vdW-DF2": 0.96, "RPBE": 0.97, "BEEF-vdW": 1.09, "r²SCAN+rVV10": 1.16, "range": "0.20 eV, 19% of their mean size", "signs": "agree"}, "in_rev-vdW-DF2": {"move_off_the_site_Å": 0.03, "height_over_the_clean_face's_outermost_atoms_Å": -5.08, "nearest_neighbours_Å": {"Si": [2.64, 2.68, 2.69, 2.69, 2.7, 2.7, 2.7, 2.71, 2.71, 2.72], "W": [3.17, 3.17, 3.19, 3.2]}, "bader_charge_e": -1.06, "largest_move_of_a_film_atom_Å": 0.17, "it_and_its_neighbours_Å": "Pt 0.00 0.00 -5.08; Si 0.00 -0.01 -7.73; Si 0.00 2.31 -3.71; Si -2.34 1.13 -5.76; Si 2.35 1.13 -5.76; Si 0.00 2.32 -6.47; Si -2.33 -1.15 -4.36; Si 0.00 -2.33 -3.72; Si 0.00 -0.03 -2.38; Si 2.34 -1.15 -4.36; Si 0.00 -2.33 -6.48; W -2.26 1.10 -3.15; W 2.26 1.09 -3.15; W -2.26 -1.13 -7.03; W 2.27 -1.13 -7.03"}}], "run_times": ["rev-vdW-DF2 single points on a crystal at several volumes in VASP, 3 runs (1 to 3 atoms): 327 to 403 s each on 16 vCPUs (AMD EPYC, Intel Xeon).", "RPBE single points on a crystal at several volumes in VASP, 3 runs (1 to 3 atoms): 21 to 76 s each on 16 vCPUs (AMD EPYC, Intel Xeon).", "BEEF-vdW single points on a crystal at several volumes in VASP, 3 runs (1 to 3 atoms): 228 to 552 s each on 16 vCPUs (AMD EPYC, Intel Xeon).", "r²SCAN+rVV10 single points on a crystal at several volumes in VASP, 3 runs (1 to 3 atoms): 94 to 250 s each on 16 vCPUs (AMD EPYC).", "a search with the learned potential PET-MAD, 4 runs (68 atoms): 61 to 111 s each on 16 vCPUs (AMD EPYC).", "rev-vdW-DF2 relaxation of a slab in VASP, with the learned potential PET-MAD choosing the steps, 5 runs (68 atoms): 549 to 774 s each on 16 vCPUs (AMD EPYC).", "rev-vdW-DF2 single point on a slab in VASP, with Bader's charges by critic2, 4 runs (68 atoms): 448 to 767 s each on 16 vCPUs (AMD EPYC).", "RPBE, BEEF-vdW and r²SCAN+rVV10 single points on a slab in VASP, 4 runs (68 atoms): 3,186 to 5,858 s each on 16 vCPUs (AMD EPYC, Intel Xeon).", "rev-vdW-DF2 test for spin in VASP, 4 runs (68 atoms): 970 to 1,467 s each on 16 vCPUs (AMD EPYC, Intel Xeon)."]}